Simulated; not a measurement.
{"formula": "MgHg2Cd2Te5", "space_group": "I-4m2", "property": "band gap", "method": {"name": "HSE06, without phonons or spin–orbit coupling, but for the values that name the coupling", "program": "dft", "known_error": "In our tests on 150 semiconductors to which it gave 1 to 4 eV, HSE06 missed the measured gap by 0.3 eV on average, and was up to about 1 eV too narrow in ionic ones."}, "notes": ["The change that spin–orbit coupling makes to the gap is from HSE06 made self-consistent with it.", "In our tests on 16 gaps under 4 eV, HSE06 with the coupling was 0.2 eV narrower than measured on average, and it can be 1 eV narrower in an ionic crystal.", "The remaining notes are on the crystal's structure and ground state.", "The ground state's two gaps alone don't show whether spin–orbit coupling has inverted the bands."], "values": {"band_gap_eV": 1.05, "gap_type": "direct", "valence_top_at": "Γ", "conduction_bottom_at": "Γ", "least_direct_gap_eV": 1.05, "band_gap_with_spin_orbit_eV": 0.76, "least_direct_gap_with_spin_orbit_eV": 0.76}, "structure": {"cell": {"a": 4.606, "c": 32.43}, "sites": [["Mg", "2a", 0, 0, 0], ["Hg", "4e", 0, 0, 0.1997], ["Cd", "4e", 0, 0, 0.401], ["Te", "2c", 0, 0.5, 0.25], ["Te", "4f", 0, 0.5, 0.0484], ["Te", "4f", 0, 0.5, 0.6491]], "relaxed_in": "r²SCAN+rVV10", "starting_structure": "a calculated one, made by putting other elements into a structure from the Materials Project or the Crystallography Open Database and relaxing it with the learned potential PET-OMat"}, "ground_state": {"method": "r²SCAN+rVV10", "program": "dft", "energy_above_hull_meV_per_atom": 4, "band_gap_eV": 0.66, "band_gap_with_spin_orbit_eV": 0.43, "magnetic_order": "none"}, "run_times": {"this_property": ["HSE06 single point, 2 runs (10 atoms): 32 s (25 k-points) and 56 s (49 k-points) on 16 vCPUs (AMD EPYC).", "HSE06+SOC single point (10 atoms, 49 k-points): 4.1 min on 32 vCPUs (AMD EPYC).", "Together these used 2.6 vCPU-hours."]}}